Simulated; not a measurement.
{"formula": "BaHgS2", "space_group": "Pmc2_1", "property": "relaxed structure and ground state", "method": {"name": "PBEsol", "program": "VASP 6.6.1", "in_general": "The crystal is relaxed with density functional theory in VASP, a plane-wave PAW code, using PBEsol, a GGA functional, with spin. DFT starts from a learned potential's guess (PET-MAD or PET-OMat) where that lies near the starting structure, and from the starting structure too where the guess goes far. A few collinear magnetic orders are tried wherever a moment survives, and the relaxation keeps the starting symmetry unless such an order lowers it. All this is at 0 K, for perfectly ordered crystals, without zero-point energy, spin–orbit coupling, a Hubbard U or long-range dispersion forces. VASP gives the energies, forces and stresses, and our own optimiser moves the atoms and the cell, with the stress corrected for the finite cutoff."}, "structure": {"cell": {"a": 4.199, "b": 14.219, "c": 7.269}, "sites": [["Ba", "2a", 0, 0.1014, 0], ["Ba", "2a", 0, 0.3911, 0.3221], ["Hg", "2b", 0.5, 0.1416, 0.507], ["Hg", "2b", 0.5, 0.352, 0.8391], ["S", "2a", 0, 0.2241, 0.6175], ["S", "2b", 0.5, 0.0158, 0.2734], ["S", "2b", 0.5, 0.2613, 0.1087], ["S", "2b", 0.5, 0.4699, 0.613]], "relaxed_in": "PBEsol", "starting_structure": "a measured one from the Crystallography Open Database", "before_relaxation": {"space_group": "Pmc2_1", "cell": {"a": 4.217, "b": 14.409, "c": 7.335}, "sites": [["Ba", "2a", 0, 0.102, 0], ["Ba", "2a", 0, 0.391, 0.3233], ["Hg", "2b", 0.5, 0.1409, 0.5019], ["Hg", "2b", 0.5, 0.351, 0.8359], ["S", "2a", 0, 0.222, 0.6129], ["S", "2b", 0.5, 0.0164, 0.2757], ["S", "2b", 0.5, 0.2628, 0.1047], ["S", "2b", 0.5, 0.4682, 0.6138]]}}, "values": {"volume_Å3_per_atom": 27.12, "density_g_per_cm3": 6.15, "formation_energy_eV_per_atom": -1.224, "band_gap_eV": 1.13, "least_direct_gap_eV": 1.19, "magnetic_order": "none"}, "measured": ["Measured at an unlisted temperature: a = 4.217 Å, b = 14.409 Å and c = 7.335 Å (Wu et al., Inorganic Chemistry, 2015; COD 4342638). The relaxed volume is 2.6% smaller. In the measured cell, the relaxed fractional coordinates put every atom within 0.04 Å of its measured place."], "notes_on_the_results": {"notes": ["Relaxed BaHgS₂: space group Pmc2_1, 16 atoms in the primitive cell, 27.12 Å³ per atom, 6.15 g/cm³", "Neighbours: Ba1 has 7 S at 3.14 to 3.28 Å. Ba2 has 7 S (2 at 3.18, 3 at 3.20 and 2 at 3.26 Å). Hg1 has 4 S (1 at 2.47, 2 at 2.54 and 1 at 2.96 Å) [HgS₄, with angles of 84, 98, 112 and 124°; 1 more S at 3.36 Å]. Hg2 has 5 S (2 at 2.35, 2 at 3.21 and 1 at 3.22 Å, the nearest two 168° apart). S1 has 4 Hg (2 at 2.54 and 2 at 3.21 Å, the nearest two 112° apart) and 2 Ba at 3.20 and 3.28 Å. S2 and S4 have 2 Hg (1 at 2.35 to 2.47 and 1 at 2.96 to 3.22 Å) and 4 Ba at 3.14 to 3.26 Å. S3 has 1 Hg at 2.35 Å and 4 Ba (2 at 3.19 and 2 at 3.20 Å). The shortest Hg–Hg distance is 3.84 Å.", "Formation energy: −1.224 eV per atom, from bcc Ba (space group Im-3m), solid Hg (space group R-3m) and orthorhombic S₈ (space group Fddd).", "Magnetism: no moments survive from a start with parallel spins.", "Band gap (PBEsol): 1.13 eV, indirect, from a point near k = (0.05, 0, 0) to the zone-boundary point k = (0, 0.5, 0). At their nearest, the two edges' k-points lie 0.23 Å⁻¹ apart. The least direct gap is 1.19 eV, at the zone-boundary point k = (0, 0.5, 0). Here k is in the reciprocal axes of the conventional cell."]}, "run_times": {"this_calculation": ["VASP, PBEsol single point, 2 runs (16 atoms): 1.7 min (60 k-points) and 11 min (12 k-points, spin-polarised, light settings) on 32 vCPUs.", "The learned potential PET-OMat, finite-difference Hessian to precondition DFT's relaxation (16 atoms): 9 s on 4 vCPUs (AMD EPYC).", "VASP, PBEsol relaxation (16 atoms, 12 k-points, 4 steps): 2.3 min on 32 vCPUs (AMD EPYC).", "VASP, PBEsol single point with band energies (16 atoms, 24 k-points, bands at 59 k-points): 3.2 min on 32 vCPUs (AMD EPYC).", "Together these used 9.8 vCPU-hours."]}}